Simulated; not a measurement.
{"series": "Al(CH3)2F* → Al(CH3)2* + F*, on the clean faces of conductors", "what_changes": "the face", "about": "These values are gathered from the members' own records, and the series may have further members that aren't given here. A pair of members is compared in the methods that have both. The methods disagree on it if two put it in opposite orders, each by more than any stated margin, and it's otherwise too close to tell if one is within that margin. Signs are counted likewise. A percentage is null where the mean size is within the margin. Agreement between methods doesn't show that they're right.", "quantities": [{"quantity": "the reaction's energy, in eV", "methods_and_checks": ["Plane-wave PAW DFT. rev-vdW-DF2 made the structures and vibrations, from starts that learned potentials proposed, and r²SCAN+rVV10, optB88-vdW and RPBE are single points on those structures. optB88-vdW is close kin to rev-vdW-DF2, so their agreement shows little, and RPBE has no dispersion, so it binds large fragments too weakly. A star marks what is adsorbed. Each fragment is alone in its cell on a clean face, where a film that grows is crowded and rough. Energies are electronic, with no zero-point energy unless they say so. Against 9 binding energies of H, O and small molecules on Ru, Rh and Ir, derived from measurements, the mean absolute error was 0.33 eV (29% of the mean size) in rev-vdW-DF2, 0.49 (43%) in r²SCAN+rVV10, 0.33 (29%) in optB88-vdW and 0.29 (25%) in RPBE. In rev-vdW-DF2, all of them were too strong. RPBE's error is mostly that of NH₃ and two alkanes, which it binds too weakly or not at all. In rev-vdW-DF2, 7 differences between them of over 0.2 eV (0.61 on average) were 25% off, and 100% had the right sign. So rev-vdW-DF2 missed our pass mark (0.2 eV and 25%, with differences under 50% off and 85% right in sign). Trends between faces are barely tested. No measured case had a halogen, a precursor or a large ligand, or was on Mo or a compound. In all 26 whole reactions that were checked against tabulated enthalpies (of metal halides, carbonyls and RuO₄), all four methods put the way from the gaseous precursor to the film too far uphill, by a mean 1.6 to 1.9 eV a molecule (47% to 57% of the mean size). Their spread doesn't show this error, and how it's shared among the steps is unknown."], "members": [{"member": "Al₃Ta(110)", "rev-vdW-DF2": 0.64, "r²SCAN+rVV10": 0.8, "RPBE": 0.57}, {"member": "Al₃Ti(110)", "rev-vdW-DF2": 0.39, "r²SCAN+rVV10": 0.47, "optB88-vdW": 0.39, "RPBE": 0.33}, {"member": "CoAl(110)", "rev-vdW-DF2": 0.43, "r²SCAN+rVV10": 0.33, "optB88-vdW": 0.49, "RPBE": 0.47}, {"member": "D0₂₃-ZrAl₃(110)", "rev-vdW-DF2": 0.26, "r²SCAN+rVV10": 0.33, "optB88-vdW": 0.31, "RPBE": 0.24}, {"member": "IrAl(110)", "rev-vdW-DF2": 1.03, "r²SCAN+rVV10": 1.15, "optB88-vdW": 1.01, "RPBE": 0.88}, {"member": "Mo(110)", "note": "Al(CH3)2F* has a pose 0.16 eV lower in rev-vdW-DF2 that counts as broken, though its Al–C distance is only 2.73 Å, so its energy depends on where a bond is taken to end.", "rev-vdW-DF2": 0.4, "r²SCAN+rVV10": 0.38, "optB88-vdW": 0.43, "RPBE": 0.42}, {"member": "Mo(111)", "rev-vdW-DF2": 0.56, "r²SCAN+rVV10": 0.69, "optB88-vdW": 0.58, "RPBE": 0.39}, {"member": "Mo(321)", "rev-vdW-DF2": -0.28, "r²SCAN+rVV10": -0.28, "optB88-vdW": -0.26, "RPBE": -0.46}, {"member": "NiAl(100)", "rev-vdW-DF2": -0.05, "r²SCAN+rVV10": -0.01, "optB88-vdW": -0.04, "RPBE": -0.2}, {"member": "NiAl(110)", "rev-vdW-DF2": 0.59, "r²SCAN+rVV10": 0.64, "optB88-vdW": 0.62, "RPBE": 0.5}, {"member": "Ni₂Al₃(10-11)", "rev-vdW-DF2": 0.14, "r²SCAN+rVV10": 0.04, "optB88-vdW": 0.24, "RPBE": 0.17}, {"member": "Rh(111)", "rev-vdW-DF2": 1.38, "r²SCAN+rVV10": 1.42, "optB88-vdW": 1.35, "RPBE": 1.26}, {"member": "Rh(211)", "rev-vdW-DF2": 0.7, "r²SCAN+rVV10": 0.62, "optB88-vdW": 0.79, "RPBE": 0.9}, {"member": "RhAl(110)", "rev-vdW-DF2": 0.85, "r²SCAN+rVV10": 0.89, "optB88-vdW": 0.85, "RPBE": 0.71}, {"member": "RuAl(100)", "rev-vdW-DF2": 0.81, "r²SCAN+rVV10": 1.01, "optB88-vdW": 0.79, "RPBE": 0.64}, {"member": "RuAl(110)", "rev-vdW-DF2": 0.56, "r²SCAN+rVV10": 0.6, "optB88-vdW": 0.59, "RPBE": 0.58}, {"member": "W(110)", "note": "Al(CH3)2F* is 0.14 eV higher in rev-vdW-DF2 in the lowest pose found with no bond past the usual limit.", "rev-vdW-DF2": 0.6, "r²SCAN+rVV10": 0.65, "optB88-vdW": 0.46, "RPBE": 0.34}, {"member": "γ-TiAl(110)", "rev-vdW-DF2": 0.58, "r²SCAN+rVV10": 0.74, "optB88-vdW": 0.58, "RPBE": 0.58}]}, {"quantity": "the barrier, as the rise from the reactants to the highest of them, the top and the products, in eV", "methods_and_checks": ["Plane-wave PAW DFT. rev-vdW-DF2 made the structures and vibrations, from starts that learned potentials proposed, and r²SCAN+rVV10, optB88-vdW and RPBE are single points on those structures. optB88-vdW is close kin to rev-vdW-DF2, so their agreement shows little, and RPBE has no dispersion, so it binds large fragments too weakly. A star marks what is adsorbed. Each fragment is alone in its cell on a clean face, where a film that grows is crowded and rough. Energies are electronic, with no zero-point energy unless they say so. Against 15 barriers of small molecules on Ru, Rh, Ir and NiAl, derived from measurements (three are those of functionals that match molecular beams, one of them RPBE), the mean absolute error was 0.41 eV (46% of the mean size) in rev-vdW-DF2, 0.50 (55%) in r²SCAN+rVV10, 0.35 (39%) in optB88-vdW and 0.16 (18%) in RPBE. On average rev-vdW-DF2 put the 7 from the gas 0.56 eV (77%) too low, the 5 splittings on the surface 0.29 eV (31%) too low and the 3 recombinations 0.28 eV (22%) too high. In rev-vdW-DF2, 29 differences between them of over 0.2 eV (0.87 on average) were 58% off, and 86% had the right sign. So rev-vdW-DF2 missed our pass mark (0.2 eV and 25%, with differences under 50% off and 85% right in sign). RPBE met it. Trends between faces are barely tested. No measured case had a halogen, a precursor or a large ligand, or was on Mo or a silicide. In all 26 whole reactions that were checked against tabulated enthalpies (of metal halides, carbonyls and RuO₄), all four methods put the way from the gaseous precursor to the film too far uphill, by a mean 1.6 to 1.9 eV a molecule (47% to 57% of the mean size). Their spread doesn't show this error, and how it's shared among the steps is unknown."], "members": [{"member": "Al₃Ta(110)", "rev-vdW-DF2": 0.64, "r²SCAN+rVV10": 0.8, "optB88-vdW": 0.65, "RPBE": 0.59}, {"member": "Al₃Ti(110)", "note": "The Al–F distance is already 2.70 Å in the minimum before this saddle, which is past what counts as a bond. Further bonds part past its top.", "RPBE": 0.62}, {"member": "CoAl(110)", "rev-vdW-DF2": 0.5, "r²SCAN+rVV10": 0.37, "optB88-vdW": 0.53, "RPBE": 0.55}, {"member": "D0₂₃-ZrAl₃(110)", "rev-vdW-DF2": 0.48, "r²SCAN+rVV10": 0.58, "optB88-vdW": 0.5, "RPBE": 0.42}, {"member": "IrAl(110)", "rev-vdW-DF2": 1.17, "r²SCAN+rVV10": 1.17, "optB88-vdW": 1.2, "RPBE": 1.23}, {"member": "Mo(110)", "note": "Al(CH3)2F* has a pose 0.16 eV lower in rev-vdW-DF2 that counts as broken, though its Al–C distance is only 2.73 Å, so its energy depends on where a bond is taken to end.", "rev-vdW-DF2": 0.54, "r²SCAN+rVV10": 0.54, "optB88-vdW": 0.56, "RPBE": 0.58}, {"member": "Mo(111)", "rev-vdW-DF2": 0.75, "r²SCAN+rVV10": 0.86, "optB88-vdW": 0.76, "RPBE": 0.65}, {"member": "Mo(321)", "rev-vdW-DF2": 0.17, "r²SCAN+rVV10": 0.24, "optB88-vdW": 0.17, "RPBE": 0.02}, {"member": "NiAl(100)", "r²SCAN+rVV10": 0.84, "optB88-vdW": 0.54, "RPBE": 0.37}, {"member": "NiAl(110)", "rev-vdW-DF2": 0.59, "r²SCAN+rVV10": 0.64, "optB88-vdW": 0.62, "RPBE": 0.5}, {"member": "Ni₂Al₃(10-11)", "rev-vdW-DF2": 0.51, "r²SCAN+rVV10": 0.55, "optB88-vdW": 0.56, "RPBE": 0.49}, {"member": "Pt(111)", "rev-vdW-DF2": 1.65, "r²SCAN+rVV10": 1.78, "optB88-vdW": 1.63, "RPBE": 1.5}, {"member": "Rh(111)", "rev-vdW-DF2": 1.45, "r²SCAN+rVV10": 1.52, "optB88-vdW": 1.41, "RPBE": 1.32}, {"member": "Rh(211)", "rev-vdW-DF2": 1.32, "r²SCAN+rVV10": 1.41, "optB88-vdW": 1.28, "RPBE": 1.18}, {"member": "RhAl(110)", "rev-vdW-DF2": 0.88, "r²SCAN+rVV10": 1.05, "optB88-vdW": 0.85, "RPBE": 0.71}, {"member": "RuAl(100)", "rev-vdW-DF2": 1.01, "r²SCAN+rVV10": 1.21, "optB88-vdW": 0.98, "RPBE": 0.9}, {"member": "RuAl(110)", "r²SCAN+rVV10": 0.82, "RPBE": 0.72}, {"member": "W(110)", "note": "Al(CH3)2F* is 0.14 eV higher in rev-vdW-DF2 in the lowest pose found with no bond past the usual limit.", "rev-vdW-DF2": 0.72, "r²SCAN+rVV10": 0.81, "optB88-vdW": 0.57, "RPBE": 0.46}, {"member": "γ-TiAl(110)", "rev-vdW-DF2": 0.58, "r²SCAN+rVV10": 0.74, "optB88-vdW": 0.58, "RPBE": 0.58}]}]}